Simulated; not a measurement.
{"formula": "Sr4Fe4O11", "space_group": "Pnnm", "property": "magnetic ordering temperature, exchange couplings and magnons", "method": {"name": "r²SCAN linear response, with a classical Monte Carlo", "program": "The DFT code and UppASD 6.0.2"}, "notes": ["These values belong to the calculated collinear order, which may well not be the real one, and another order would have others.", "The spins are turned slightly, with all the electrons free to relax, and the energy is mapped on E = −Σ J e·e over pairs of unit vectors, so a positive J favours parallel spins.", "The response leaves out the U with which the crystal was relaxed.", "The model leaves out anisotropy, which can hold a collinear order against a small gain.", "The Curie–Weiss temperature is much rougher than an ordering temperature, and can have the wrong sign where couplings compete.", "A coupling's neighbours are the number of such pairs that an atom of its first site has, on average.", "With the same couplings, quantum spins S would have mean-field and Curie–Weiss temperatures (S + 1)/S times as large as these classical ones.", "An element's sites are numbered as they come in the structure.", "The remaining notes are on the crystal's structure and ground state.", "In our tests on oxides, the gap in r²SCAN with a U missed measured ones by 0.5 eV on average, and was about as often too wide as too narrow.", "r²SCAN+U can choose the wrong magnetic order, or give one to a crystal that really has none."], "caution": "Some of these results are doubtful; see the notes after them.", "values": {"neel_temperature_K": null, "mean_field_temperature_K": null, "curie_weiss_temperature_K": -205, "model_keeps_the_order": false, "magnon_bandwidth_meV": null, "mean_spins_with_what_they_induce_μB": {"Fe1": 4.34, "Fe2": 4.26}, "chief_couplings": [{"pair": "Fe1–Fe2", "distance_Å": 3.75, "neighbours": 1, "spins": "opposed", "J_meV": -66.8}, {"pair": "Fe1–Fe2", "distance_Å": 3.89, "neighbours": 2, "spins": "parallel", "J_meV": 2.1}, {"pair": "Fe1–Fe2", "distance_Å": 3.9, "neighbours": 1, "spins": "opposed", "J_meV": 7.9}, {"pair": "Fe1–Fe2", "distance_Å": 7.69, "neighbours": 1, "spins": "opposed", "J_meV": -11.1}, {"pair": "Fe2–Fe2", "distance_Å": 3.79, "neighbours": 1, "spins": "parallel", "J_meV": 42.4}, {"pair": "Fe2–Fe2", "distance_Å": 3.92, "neighbours": 1, "spins": "parallel", "J_meV": 1.4}, {"pair": "Fe1–Fe1", "distance_Å": 3.92, "neighbours": 1, "spins": "parallel", "J_meV": 40.4}, {"pair": "Fe1–Fe1", "distance_Å": 5.4, "neighbours": 4, "spins": "opposed", "J_meV": -2.8}]}, "structure": {"cell": {"a": 5.489, "b": 10.944, "c": 7.765}, "sites": [["Sr", "8h", 0.2354, 0.1274, 0.2574], ["Fe", "4g", 0.2395, 0.8672, 0], ["Fe", "4g", 0.2419, 0.3765, 0], ["O", "2a", 0, 0, 0], ["O", "2b", 0, 0, 0.5], ["O", "2c", 0, 0.5, 0], ["O", "4g", -0.0097, 0.2571, 0], ["O", "4g", 0.4768, 0.2404, 0], ["O", "8h", 0.2281, 0.3872, 0.2604]], "relaxed_in": "r²SCAN+U (U = 2.5 eV on Fe)", "starting_structure": "a calculated one from the Materials Project"}, "ground_state": {"method": "r²SCAN+U", "program": "dft", "energy_above_hull_meV_per_atom": 26, "magnetic_order": "antiferromagnetic"}, "notes_on_the_results": {"notes": ["In this calculation it is an insulator, with a gap of 0.35 eV. That is judged on a k-mesh, between whose points so narrow a gap may close. The moments on O1 (0.12 μB), O2 (0.17 μB), O3 (0.12 μB), O4 (0.10 μB) and O6 (0.21 μB) count as induced, and not as spins. Induced moments are by Hirshfeld's partitioning.", "All of one atom's couplings add up to: Fe1 +126, Fe2 +122 meV. In such a sum each counts as positive where it favours this order. The model fades them out between 7 and 14 Å, and each sum is of the faded ones, though the chief couplings are given whole. In the model, parallel spins lie 88 meV per spin above this order, with the structure held.", "Cooled in UppASD, the model ends in a spiral or canted state, 5.3 meV per spin below this order. That gain is 7.9% of the cooled state's energy. In that state the Fe2–Fe2 pairs at 7.76 Å that are parallel in this order have a mean cosine of −0.90, and the Fe1–Fe1 pairs at 7.76 Å that are parallel in this order have a mean cosine of −0.90.", "In a classical Monte Carlo (UppASD) the cooled state orders at 245 K, against 519 K in mean field. Since that state isn't the collinear order that was calculated, neither of its temperatures is given as a value. Couplings from small turns may not hold so far from the calculated order, so they suggest only that turning some spins would lower it.", "The response is on a k-mesh of 90 points, with a smearing of 0.05 eV.", "For Cr, Mn, Fe and Ni, r²SCAN's couplings are usually too strong (judging by Alaei et al., arXiv:2504.15764). Classical spins order too low, which partly hides that in the temperature.", "The remaining notes are on the crystal's structure and ground state.", "The crystal lies 26 meV per atom above another structure of this formula, a measured one (COD 1521171) in space group Cmmm."]}, "run_times": {"this_property": ["r²SCAN single point (38 atoms, 36 k-points, spin-polarised, light settings): 47 s on 16 vCPUs (Intel Xeon).", "r²SCAN single point with exchange couplings (38 atoms, 90 k-points, spin-polarised): 4.0 min on 16 vCPUs (Intel Xeon).", "UppASD, classical Heisenberg Monte Carlo temperature scan with the model's ground state (8 spins and 768 couplings per cell, supercells of some thousands of spins): 3.4 min on 2 vCPUs (AMD EPYC).", "Together these used 83 vCPU-minutes."]}}